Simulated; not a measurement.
{"formula": "Al2VO4(OH)3", "space_group": "C2/m", "property": "relaxed structure and formation energy", "method": {"name": "r²SCAN", "program": "dft", "known_error": "On oxides and halides in our tests, it missed measured formation enthalpies by 0.07 eV per atom and volumes by 1% on average. Its competing phases and elements may have used any of our builds. Put on one zero, their energies agreed within 0.13 meV per atom in nine of ten, but about one magnetic run in fifty ended in another state."}, "notes": ["A learned potential took the relaxation's first steps, and DFT finished it. No distortion of lower symmetry was looked for, except any that an order of spins or orbitals brings, so the crystal may be unstable against one.", "The hull is built from a list of measured and predicted phases of these elements, in the same method. Most of those were relaxed by a learned potential and then loosely by DFT, which in a few left the potential's cell as it was.", "In our tests the cohesive energies of 22 transition metals missed by 0.4 eV per atom on average, and a compound carries its elements' errors in proportion.", "The formation energy leaves out zero-point energy, which matters with so much hydrogen.", "A label such as Al1 counts that element's sites, in the structure's order.", "The formation energy is relative to fcc Al, bcc V, O₂ molecules and H₂ molecules.", "Our list of phases has no other structure of this formula, so none was compared.", "In our tests on thirteen oxides of pentavalent V, the gap in r²SCAN was from 13% narrower than the measured one to 30% wider, and more often wider."], "values": {"formation_energy_eV_per_atom": -2.339, "energy_above_hull_meV_per_atom": 0, "cohesive_energy_eV_per_atom": 5.32, "band_gap_eV": 3.95, "gap_is_direct": false, "least_direct_gap_eV": 4.01, "density_g_per_cm3": 2.66, "volume_Å3_per_atom": 10.56, "magnetic_order": "none", "dimensions_of_bonding": 3, "is_polar": false, "nearest_neighbours_Å": {"O–H": 0.96, "V–O": 1.69, "Al–O": 1.77}, "neighbours": {"Al1": "6 O (2 at 1.84, 2 at 1.88 and 2 at 1.98 Å) [AlO₆ octahedron, angles 74 to 102°]", "Al2": "5 O (4 at 1.77 to 1.81 and 1 at 2.04 Å) [AlO₅ trigonal bipyramid]", "V": "4 O (2 at 1.69 and 2 at 1.71 Å) [VO₄ tetrahedron]", "O1": "1 H at 0.98 Å and 3 Al (2 at 1.98 and 1 at 2.04 Å)", "O2, O3 and O4": "1 V at 1.69 to 1.71 Å and 1 Al at 1.77 to 1.84 Å (V–O–Al 145 to 154°)", "O5": "1 H at 0.96 Å and 2 Al at 1.79 and 1.88 Å (Al–O–Al 109°)", "H1": "1 O at 0.98 Å, facing 1 O at 1.81 Å (O–H···O 164°)", "H2": "1 O at 0.96 Å, facing 1 O at 2.19 Å (O–H···O 163°)"}, "shortest_distances_of_other_pairs_Å": {"Al–Al": 2.98, "Al–V": 3.32}, "lowest_mixture_of_other_formulas": [{"formula": "AlVO4·H2O", "space_group": "P-1", "share_of_atoms": 0.692, "formation_energy_eV_per_atom": -2.264, "structure_is_by_analogy": true}, {"formula": "AlO(OH)", "space_group": "Pnma", "share_of_atoms": 0.308, "formation_energy_eV_per_atom": -2.498, "structure_is_from": "the Materials Project"}], "energy_above_that_mixture_meV_per_atom": -3}, "structure": {"cell": {"a": 13.687, "b": 8.287, "c": 5.25, "beta": 112.7}, "sites": [["Al", "4g", 0, 0.1912, 0], ["Al", "4i", 0.178, 0, 0.9582], ["V", "4i", 0.3464, 0, 0.6144], ["O", "4i", 0.0853, 0, 0.1841], ["O", "4i", 0.2404, 0, 0.7108], ["O", "4i", 0.2951, 0, 0.2608], ["O", "8j", 0.0796, 0.3312, 0.2744], ["O", "8j", 0.0988, 0.1765, 0.8337], ["H", "4i", 0.1292, 0, 0.3813], ["H", "8j", 0.0988, 0.2444, 0.6844]], "relaxed_in": "r²SCAN", "before_relaxation": {"source": "a guess, made by putting other elements into another crystal's structure, and relaxing or resizing it with learned potentials", "space_group": "C2/m", "cell": {"a": 13.753, "b": 8.401, "c": 5.276, "beta": 112.41}, "sites": [["Al", "4g", 0, 0.1913, 0], ["Al", "4i", 0.1773, 0, 0.9656], ["V", "4i", 0.3468, 0, 0.6236], ["O", "4i", 0.0852, 0, 0.1857], ["O", "4i", 0.242, 0, 0.7248], ["O", "4i", 0.2925, 0, 0.2707], ["O", "8j", 0.0794, 0.3316, 0.2681], ["O", "8j", 0.0974, 0.1731, 0.8321], ["H", "4i", 0.1277, 0, 0.3829], ["H", "8j", 0.0997, 0.242, 0.6879]]}}, "notes_on_the_results": {"notes": ["Through its 6 O, Al1 shares edges with 3 Al, and corners with 2 V. Through its 5 O, Al2 shares edges with 2 Al, and corners with 2 V. Through its 4 O, V shares corners with 4 Al.", "The relaxed crystal is itself among the listed phases, one built by analogy with a form of Al₂H₃PO₇.", "No moments survive from a start with parallel spins.", "The band gap is indirect, from Γ to the zone-boundary point k = (0, 0, 0.5). The least direct gap lies at a point near k = (0.17, 0, 0.17). Here k is in the reciprocal axes of the conventional cell."]}, "run_times": {"relaxation_and_ground_state": ["The learned potential PET-OMat, first guess at the structure, which DFT may not use (26 atoms): 10 s on 4 vCPUs (Intel Xeon).", "r²SCAN single point, 2 runs (26 atoms): 8 s (36 k-points, spin-polarised) and 8 s (135 k-points) on 16 vCPUs.", "r²SCAN relaxation (26 atoms, 36 k-points, 7 steps): 9 s on 16 vCPUs (AMD EPYC).", "r²SCAN single point with band energies, 3 runs (26 atoms, 36 k-points): from 6 s (bands at 26 k-points) to 8 s (bands at 30 k-points) on 16 vCPUs (AMD EPYC), summing to 21 s.", "Together these used 13 vCPU-minutes."]}}